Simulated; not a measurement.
{"formula": "Gd5Y3O12", "space_group": "I2_12_12_1", "property": "electronic permittivity and Born charges", "method": {"name": "HSE06 perturbation theory, with the ions held, on the structure from r²SCAN, in its magnetic order", "program": "dft", "known_error": "In our tests of HSE06 on 15 magnetic insulators, beside four in which it gave no value or didn't finish, the electronic permittivity was typically 6% from the measured one, and no crystal's mean error was much over 10%, except in two compounds of Eu, whose values were 20 and 51% too high."}, "notes": ["The indices and the reflectance, at normal incidence, hold well below the gap and above the vibrations, and the polarisability is by Clausius and Mossotti's relation.", "Tensors have x along a and y in the plane of a and b, and a Born tensor is that of the atom at its site's listed position, with a row for each direction of the field. An element's sites are numbered in the structure's order.", "The structure's stability wasn't tested in HSE06.", "The remaining notes are on the crystal's structure and ground state.", "The gap in r²SCAN is typically 20 to 30% too narrow, by our tests.", "r²SCAN can choose the wrong magnetic order, or give one to a crystal that really has none."], "caution": "The crystal's structure or ground state is in some doubt; see the notes after the results.", "values": {"electronic_permittivity": 3.62, "refractive_index": 1.9, "principal_refractive_indices": [1.903, 1.904, 1.904], "birefringence": 0.0, "reflectance_below_the_gap": 0.097, "electronic_polarisability_Å3_per_formula_unit": 34.4, "electronic_permittivity_tensor": [[3.62, 0, 0], [0, 3.62, 0], [0, 0, 3.62]], "born_charges_e": [{"site": "Gd1", "mean": 3.71, "tensor": [[3.55, 0, 0], [0, 3.95, -0.41], [0, -0.37, 3.63]]}, {"site": "Gd2", "mean": 3.7, "tensor": [[3.62, 0, 0.34], [0, 3.55, 0], [0.37, 0, 3.94]]}, {"site": "Gd3", "mean": 3.7, "tensor": [[3.62, 0, -0.4], [0, 3.54, 0], [-0.43, 0, 3.94]]}, {"site": "Gd4", "mean": 3.7, "tensor": [[3.93, 0.4, 0], [0.34, 3.64, 0], [0, 0, 3.53]]}, {"site": "Gd5", "mean": 3.7, "tensor": [[3.97, -0.4, 0], [-0.37, 3.6, 0], [0, 0, 3.51]]}, {"site": "Y1", "mean": 3.62, "tensor": [[3.45, 0, 0], [0, 3.85, 0.36], [0, 0.33, 3.57]]}, {"site": "Y2", "mean": 3.77, "tensor": [[3.76, -0.43, 0.49], [-0.49, 3.76, 0.41], [0.43, 0.48, 3.78]]}, {"site": "O1", "mean": -2.47, "tensor": [[-2.32, -0.1, 0.25], [-0.07, -2.36, 0.23], [0.17, 0.19, -2.73]]}, {"site": "O2", "mean": -2.48, "tensor": [[-2.32, 0.08, 0.23], [0.04, -2.38, -0.25], [0.13, -0.21, -2.74]]}, {"site": "O3", "mean": -2.46, "tensor": [[-2.7, -0.11, 0.17], [-0.2, -2.3, 0.07], [0.23, 0.04, -2.37]]}, {"site": "O4", "mean": -2.48, "tensor": [[-2.74, 0.15, 0.23], [0.24, -2.32, -0.08], [0.27, -0.04, -2.39]]}, {"site": "O5", "mean": -2.46, "tensor": [[-2.37, -0.28, 0.01], [-0.24, -2.72, 0.19], [0.04, 0.27, -2.3]]}, {"site": "O6", "mean": -2.48, "tensor": [[-2.38, 0.27, 0.05], [0.22, -2.75, -0.15], [0.08, -0.24, -2.32]]}]}, "structure": {"cell": {"a": 10.723, "b": 10.728, "c": 10.736}, "sites": [["Gd", "4a", 0.0322, 0, 0.25], ["Gd", "4b", 0.25, 0.4686, 0], ["Gd", "4b", 0.25, 0.9676, 0], ["Gd", "4c", 0, 0.25, 0.0316], ["Gd", "4c", 0, 0.25, 0.5331], ["Y", "4a", 0.5329, 0, 0.25], ["Y", "8d", 0.2488, 0.2498, 0.7507], ["O", "8d", 0.1088, 0.3497, 0.8779], ["O", "8d", 0.1113, 0.1528, 0.3788], ["O", "8d", 0.1195, 0.1092, 0.6536], ["O", "8d", 0.1216, 0.3893, 0.1522], ["O", "8d", 0.1518, 0.3792, 0.6122], ["O", "8d", 0.1525, 0.1214, 0.1103]], "relaxed_in": "r²SCAN", "starting_structure": "a calculated one from the Materials Project"}, "ground_state": {"method": "r²SCAN", "program": "dft", "energy_above_hull_meV_per_atom": 0, "magnetic_order": "ferrimagnetic", "kind_of_order_is_decided_in_this_method": false}, "notes_on_the_results": {"notes": ["The remaining notes are on the crystal's structure and ground state.", "The magnetic order is undecided, since the lowest states are too close to rank with confidence."]}, "run_times": {"this_property": ["HSE06 single point (40 atoms, 4 k-points, spin-polarised): 2.0 min on 16 vCPUs (AMD EPYC).", "HSE06 DFPT permittivity and Born charges with their ground state (40 atoms, 4 k-points, spin-polarised): 20 min on 32 vCPUs (AMD EPYC).", "Together these used 11 vCPU-hours."]}}